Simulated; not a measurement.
{"formula": "KY3F10", "space_group": "Fm-3m", "property": "point defect", "of": {"defect": "Mg on Y's site"}, "method": {"name": "HSE06 supercell at one k-point, with the atoms held where r²SCAN left them after a search in PBEsol, and corrected for its size", "program": "VASP 6.6.1, with our DFT code for the band gap and the permittivities, and pydefect 0.10.1 for the correction", "known_error": "Only two deep acceptors' levels were checked, which were 0.06 and 0.13 eV deeper than measured; it binds localised holes less deeply than our study in r²SCAN, by up to 2 eV in the widest gaps."}, "notes": ["Charges from +1 to −1 were calculated, in a supercell of 112 atoms whose images lie 11.5 Å apart. There, at one mean-value k-point, away from Γ, VASP relaxed ten defect structures with PBEsol, and then, with r²SCAN, the best at each charge that the defect held. A relaxation stops, often at its first step in the second functional, once it is predicted to gain under 4 meV more in the first or 8 meV in the second, and that gain is counted. One that runs out of steps may have up to 50 meV left. The size correction (after Kumagai and Oba) uses a static permittivity of 9.4.", "Each charge's spin was chosen at a k-point that splits degenerate levels, and in PBEsol unless another came close there, so a higher one may be the true one. Only the nearest neighbours are listed, so longer bonds may be left out.", "The remaining notes are on the crystal's structure and ground state.", "The gap of a halide in r²SCAN is typically 25 to 35% too narrow, by our tests."], "caution": "Some of these results are doubtful; see the notes after them.", "structure": {"cell": {"a": 11.54}, "sites": [["K", "8c", 0.25, 0.25, 0.25], ["Y", "24e", 0.2599, 0, 0], ["F", "32f", 0.3879, 0.3879, 0.3879], ["F", "48h", 0, 0.1659, 0.1659]], "relaxed_in": "r²SCAN", "starting_structure": "a measured one from the Crystallography Open Database"}, "values": {"host_band_gap_eV": 9.16, "stable_charges": null, "transition_levels": [{"charges": "+1/0", "above_valence_band_eV": null, "below_conduction_band_eV": null}, {"charges": "0/-1", "above_valence_band_eV": 1.79, "below_conduction_band_eV": 7.38}]}, "ground_state": {"method": "r²SCAN", "program": "our DFT code", "energy_above_hull_meV_per_atom": 0, "magnetic_order": "none"}, "notes_on_the_results": {"notes": ["VASP then ran HSE06 on three of the defect's structures and on the perfect cell, with the atoms held. Those are the states that were stable in r²SCAN or might become so, and the hybrid hasn't tested any other charge. The valence-band top is the perfect cell's highest level, moved by r²SCAN's step from its k-point to the true top, and the gap of 9.2 eV is HSE06's by our DFT code.", "The study in r²SCAN has these doubts. At a charge of +1 the second hole comes out 2.91 eV less deep than the first, but from plain r²SCAN, which tends to spread such carriers. So that charge may well lie lower, and its energy and levels aren't settled. By this method a hole also traps itself in the perfect crystal, by 1.94 eV, so no more than the rest of its depth binds it to the defect. The hybrid ran only on its structures, so a level beside a charge of +1 isn't settled here either.", "As the Fermi level rises through the gap, the defect's charge seems to go from +1 to 0, then −1. (+1/0) isn't settled, and came out 1.33 eV above the valence-band top and 7.83 eV below the conduction-band bottom. (0/−1) lies 1.79 eV above the valence-band top and 7.38 eV below the conduction-band bottom.", "Counting from the valence-band top, the study from r²SCAN's energies, in the same gap, has (+1/0) unsettled at 0.23 eV; (0/−1) at 3.14 eV. That study's energy at a charge of 0 isn't plain r²SCAN's, whose self-interaction tends to spread a carrier. The trapped hole's energy is taken from its orbital, as calculated in the same structure without that carrier. Not all of that study's levels are settled.", "At a charge of −1, it has 8 F at 2.04 to 2.53 Å, where Y had 8 F at 2.20 to 2.35 Å. At a charge of 0, with one unpaired electron and 97% of the atoms' spin on two F, it has 7 F at 1.99 to 2.29 Å, where Y had 8 F at 2.20 to 2.35 Å (of which 1 F is now 2.70 Å away), and lies 0.3 Å off the site. At a charge of +1, with two unpaired electrons and 97% of the atoms' spin on four F, it has 8 F at 2.09 to 2.17 Å, where Y had 8 F at 2.20 to 2.35 Å, and lies 0.4 Å off the site.", "With self-interaction taken out, the study in r²SCAN traps a hole 3.14 eV from the valence-band top, at a charge of 0. Methods can differ by half an eV or more on such a carrier, even on one structure.", "HSE06 often makes so wide a gap too narrow, by a few tenths of an eV or, in the widest, by over 2 eV, so levels may lie further from one edge or both than is given, and one just inside the true gap may be missed."]}, "run_times": {"this_property": ["Our DFT code, r²SCAN single point (28 atoms, 3×3×3 k-mesh): 7 s on 4 vCPUs (AMD EPYC).", "Our DFT code, HSE06 single point (28 atoms, 16 k-points): 31 s on 16 vCPUs (AMD EPYC).", "Our DFT code, r²SCAN single point with band energies (28 atoms, 4×4×4 k-mesh, bands at 4 k-points): 10 s on 4 vCPUs (AMD EPYC).", "Our DFT code, r²SCAN DFPT Γ-point phonons, permittivity and Born charges with their ground state (28 atoms, 3×3×3 k-mesh, further k-points of its own for the field's response): 38 s on 16 vCPUs (AMD EPYC).", "pydefect, finite-size charge corrections, 18 runs: 2 to 4 s each on 4 vCPUs, summing to 46 s.", "Its runs, timed or not, include those on the perfect crystal, and the semilocal search for the defect's structures."]}}